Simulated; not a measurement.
{"formula": "FeSO4", "space_group": "Pnma", "property": "lattice thermal conductivity", "of": {"temperature_K": 600}, "method": {"name": "the phonons' Boltzmann equation with three-phonon, four-phonon and isotope scattering but none by spins, and wave-like tunnelling between branches, on forces from r²SCAN+U", "program": "The DFT code, phono3py 4.13 and FourPhonon 1.3, with our own scripts for the force constants", "known_error": "In our test of r²SCAN near 300 K on 7 crystals with such strongly damped phonons, it was typically a factor of 1.4 from the measured value, and mostly too low. None of those was a metal or a magnet, or held hydrogen."}, "notes": ["The conductivity is a mean over directions, for the perfect lattice as it is at 0 K, whether or not that survives to this temperature.", "The force constants were fitted to the forces in 58 randomly displaced supercells, with Born charges found by perturbation theory with PBEsol+U, on the crystal as relaxed in that, with a U of 3.5 eV on Fe.", "The forces are those of the antiferromagnetic state that was calculated, at 0 K. Heat that the spins carry is left out, and so is their scattering of phonons. That scattering would lower the lattice's part, above all where the spins are disordered. In our test at 300 K, MnF₂, MnO and MnTe, and NiO and Fe₂O₃ with a U, came out at 0.7 to 1.4 times their measured conductivities, but Cr₂O₃ at 3.4 times.", "The strongest bonds set the cubic forces' share, which says little of a loosely held atom.", "The carriers' medians are weighted by the heat that each mode carries, and that of the free path needn't be the product of the other two. These medians follow whichever modes still carry the heat, so more scattering can raise them.", "Branches are counted from the lowest at each wavevector.", "The phonons' mesh has 225 wavevectors, and a listed mode's share of the heat is that of all its equivalent wavevectors together. The modes nearest Γ also stand for the longer waves that the mesh misses, so their shares, and those of the lowest frequencies, depend on the mesh. The four-phonon rates are sampled at random, so the lifetime and share of a mode that is scattered mostly that way can be far off.", "Tunnelling between branches is in the conductivity, and is left out of the shares of the heat and of the medians.", "The grains' walls are taken to scatter every phonon. The values by axis within one grain have the bulk crystal's tunnelling.", "An element's sites are numbered in the order in which the structure lists them.", "The heat capacity and the diffusivity too are the vibrations' alone.", "Wavevectors q are in the reciprocal axes of the conventional cell.", "The remaining notes are on the crystal's structure and ground state.", "In our tests on oxides, the gap in r²SCAN with a U missed measured ones by 0.5 eV on average, and was about as often too wide as too narrow.", "r²SCAN+U can choose the wrong magnetic order, or give one to a crystal that really has none."], "caution": "Some of these results are doubtful; see the notes after them.", "values": {"conductivity_W_per_m_K": 1.5, "conductivity_by_axis_W_per_m_K": {"a": 1.7, "b": 1.4, "c": 1.4}, "isotopically_pure_conductivity_W_per_m_K": 1.5, "conductivity_in_100_nm_grains_W_per_m_K": 1.4, "conductivity_by_axis_within_one_100_nm_grain_W_per_m_K": {"a": 1.5, "b": 1.4, "c": 1.3}, "frequency_below_which_heat_is_carried_in_100_nm_grains_cm-1": {"50%": 74, "90%": 253}, "percent_of_heat_by_the_lowest_three_branches_in_100_nm_grains": 57, "lattice_thermal_diffusivity_mm2_per_s": 0.5, "isochoric_heat_capacity_MJ_per_m3_K": 2.98, "heat_carriers": {"median_free_path_nm": 4.5, "median_speed_km_per_s": 2.9, "median_lifetime_ps": 1.5, "percent_of_heat_capacity_that_carries_half_the_heat": 0.96}, "frequency_below_which_heat_is_carried_cm-1": {"50%": 69, "90%": 240}, "percent_of_heat_by_frequency_cm-1": {"0 to 100": 67, "100 to 200": 20, "200 to 300": 6, "300 to 400": 1, "400 to 500": 0, "500 to 600": 0, "600 to 700": 0, "over 700": 5}, "percent_of_heat_by_branch": {"1": 28, "2": 14, "3": 18, "4": 7, "5": 3, "6": 3, "7 to 72": 27}, "modes_that_carry_the_most_heat": [{"branch": 3, "at": "q = (1/5, 0, 0)", "equivalent_wavevectors": 2, "frequency_cm-1": 52, "speed_km_per_s": 6.7, "lifetime_ps": 6.0, "percent_of_heat": 6.0}, {"branch": 3, "at": "q = (0, 0, 1/9)", "equivalent_wavevectors": 2, "frequency_cm-1": 43, "speed_km_per_s": 5.4, "lifetime_ps": 4.8, "percent_of_heat": 3.2}, {"branch": 1, "at": "q = (1/5, 0, 1/9)", "equivalent_wavevectors": 4, "frequency_cm-1": 34, "speed_km_per_s": 3.1, "lifetime_ps": 8.0, "percent_of_heat": 3.1}, {"branch": 3, "at": "q = (1/5, 0, 1/9)", "equivalent_wavevectors": 4, "frequency_cm-1": 67, "speed_km_per_s": 5.3, "lifetime_ps": 2.8, "percent_of_heat": 3.1}, {"branch": 1, "at": "q = (0, 1/5, 1/9)", "equivalent_wavevectors": 4, "frequency_cm-1": 38, "speed_km_per_s": 3.0, "lifetime_ps": 7.3, "percent_of_heat": 3.0}, {"branch": 1, "at": "q = (1/5, 1/5, 1/9)", "equivalent_wavevectors": 8, "frequency_cm-1": 45, "speed_km_per_s": 2.9, "lifetime_ps": 4.2, "percent_of_heat": 2.9}, {"branch": 1, "at": "q = (0, 0, 1/9)", "equivalent_wavevectors": 2, "frequency_cm-1": 26, "speed_km_per_s": 3.3, "lifetime_ps": 10, "percent_of_heat": 2.5}, {"branch": 1, "at": "q = (1/5, 0, 0)", "equivalent_wavevectors": 2, "frequency_cm-1": 25, "speed_km_per_s": 3.1, "lifetime_ps": 12, "percent_of_heat": 2.4}], "heat_capacity_weighted_anharmonic_linewidth_percent_of_frequency": 6.5, "cubic_forces_at_classical_thermal_displacements_percent_of_harmonic": 19, "four_phonon_percent_of_heat_carrying_phonons_scattering": 25, "tunnelling_percent_of_conductivity": 37}, "structure": {"cell": {"a": 8.752, "b": 6.8, "c": 4.808}, "sites": [["Fe", "4a", 0, 0, 0], ["S", "4c", 0.1777, 0.25, 0.4769], ["O", "4c", 0.1217, 0.25, 0.7682], ["O", "4c", 0.3488, 0.25, 0.4685], ["O", "8d", 0.1255, 0.0701, 0.3377]], "relaxed_in": "r²SCAN+U (U = 2.5 eV on Fe)", "starting_structure": "a measured one from the Crystallography Open Database"}, "ground_state": {"method": "r²SCAN+U", "program": "dft", "energy_above_hull_meV_per_atom": 0, "magnetic_order": "antiferromagnetic"}, "notes_on_the_results": {"notes": ["The conductivity would be 28% higher without four-phonon scattering, and unchanged in the relaxation-time approximation.", "Our own correction for the longest sound waves, which phono3py's mesh samples poorly, gives 9% of the conductivity.", "Tunnelling isn't calculated again for the mean values without four-phonon scattering, with one isotope of each element and in grains, but is held at 0.56 W/(m K).", "By the fitted force constants, the lowest optical mode at Γ is 66 cm⁻¹, moving the atoms mostly along c, with 49% of its kinetic energy on O (31% on O3 and 18% on O1), 34% on Fe and 17% on S; and the lowest mode of the waves that double the cell, at q = (1/2, 0, 0), is 52 cm⁻¹, moving the atoms mostly along c, with 46% of its kinetic energy on O (28% on O3 and 15% on O1), 34% on Fe and 20% on S.", "At 600 K its phonons are strongly damped. Heat then also shifts their frequencies, which is left out, and can change the value by a third or more.", "A separate calculation of its harmonic spectrum, by frozen waves, found no imaginary mode at its own wavevectors."]}, "run_times": {"this_property": ["Drawing of randomly displaced supercells: 2 s on 4 vCPUs (AMD EPYC).", "r²SCAN+U single point, 62 runs (spin-polarised): from 24 s (72 atoms, 4 k-points) to 1.9 min (96 atoms, 2×2×2 k-mesh) on 16 vCPUs, summing to 53 min.", "PBEsol+U single point, 5 runs (24 atoms, spin-polarised): from 13 s (24 k-points, light settings) to 59 s (144 k-points) on 4 vCPUs (Intel Xeon), summing to 2.0 min.", "PBEsol+U search for the lowest filling of the orbitals, 2 runs (24 atoms, 12 k-points, spin-polarised, light settings): 7 to 22 s each on 4 vCPUs (AMD EPYC 9R45).", "PBEsol+U relaxation (24 atoms, 36 k-points, spin-polarised, 6 steps): 22 s on 4 vCPUs (AMD EPYC 9R45).", "PBEsol+U single point with band energies, 2 runs (24 atoms, 144 k-points, spin-polarised): 36 s (bands at 6 k-points) and 65 s (bands at 96 k-points) on 4 vCPUs.", "PBEsol+U DFPT permittivity and Born charges with their ground state (24 atoms, 36 k-points, spin-polarised): 46 s on one H100 GPU.", "phono3py and FourPhonon, phonon Boltzmann transport with three-phonon scattering and randomly sampled four-phonon processes, after a fit of force constants to given forces (24 atoms, 225 three-phonon q-points): 4.6 min on 16 vCPUs (AMD EPYC).", "Together these used 16 vCPU-hours and 46 s of an H100."]}}